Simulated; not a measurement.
{"formula": "SnB4O7", "space_group": "Pmn2_1", "property": "electric field gradients and quadrupole couplings", "method": {"name": "r²SCAN", "program": "dft", "known_error": "In our tests on 74 crystals, 83 quadrupole couplings of various elements lay typically 10% from the measured ones, and within 25% four times in five, though small ones can be far off."}, "notes": ["The gradients are for atoms at rest. Vzz is the tensor's principal value of largest size. A coupling is the size of eQVzz/h, for the isotope's tabulated quadrupole moment Q (Stone, IAEA, INDC(NDS)-0833, 2021). A site's number counts its element's sites in the structure's order.", "Spin–orbit coupling is left out, which can move the gradients at and beside Sn. In our tests it moved some heavy elements' by next to nothing, and Bi's in Bi₂Se₃ by over half.", "The remaining notes are on the crystal's structure and ground state.", "The measured crystal that matches it was made under high pressure, and may be only metastable at normal pressure.", "The gap in r²SCAN is typically 20 to 30% too narrow, by our tests."], "caution": "Some of these results are doubtful; see the notes after them.", "values": {"sites": {"Sn": {"Vzz_1e21_V_per_m2": -11.7, "asymmetry": 0.3}, "B1": {"Vzz_1e21_V_per_m2": 0.88, "asymmetry": 0.4, "Vzz_axis": "towards a neighbouring O", "isotope": "11B", "quadrupole_coupling_size_MHz": 0.86, "highest_NQR_line_MHz": 0.441}, "B2": {"Vzz_1e21_V_per_m2": -0.9, "asymmetry": 0.77, "Vzz_axis": "at 22° to its shortest bond (to O)", "isotope": "11B", "quadrupole_coupling_size_MHz": 0.885, "highest_NQR_line_MHz": 0.484}, "O1": {"Vzz_1e21_V_per_m2": -10.5, "asymmetry": 0.79, "isotope": "17O", "quadrupole_coupling_size_MHz": 6.5, "highest_NQR_line_MHz": 1.78}, "O2": {"Vzz_1e21_V_per_m2": 9.59, "asymmetry": 0.5, "isotope": "17O", "quadrupole_coupling_size_MHz": 5.93, "highest_NQR_line_MHz": 1.7}, "O3": {"Vzz_1e21_V_per_m2": -9.05, "asymmetry": 0.98, "isotope": "17O", "quadrupole_coupling_size_MHz": 5.6, "highest_NQR_line_MHz": 1.49}, "O4": {"Vzz_1e21_V_per_m2": -12.1, "asymmetry": 0.14, "isotope": "17O", "quadrupole_coupling_size_MHz": 7.5, "highest_NQR_line_MHz": 2.24}}}, "structure": {"cell": {"a": 10.873, "b": 4.451, "c": 4.237}, "sites": [["Sn", "2a", 0, 0.1712, 0], ["B", "4b", 0.1226, 0.6721, 0.4445], ["B", "4b", 0.2489, 0.8239, 0.9137], ["O", "2a", 0, 0.7679, 0.3354], ["O", "4b", 0.1382, 0.7273, 0.7739], ["O", "4b", 0.143, 0.359, 0.364], ["O", "4b", 0.2189, 0.8713, 0.2679]], "relaxed_in": "r²SCAN", "starting_structure": "a measured one from the Crystallography Open Database"}, "ground_state": {"method": "r²SCAN", "program": "dft", "energy_above_hull_meV_per_atom": 0, "magnetic_order": "none"}, "notes_on_the_results": {"notes": ["By Löwdin's projections, B1's p orbital along the axis of Vzz holds 0.56 electrons, and the two across it 0.60 each on average; B2's p orbital along the axis of Vzz holds 0.62 electrons, and the two across it 0.57 each on average. These counts move charge from anions to cations, so they compare only between sites with like neighbours, and to about 0.03 electron. So small an imbalance says little about the gradient.", "Where the asymmetry is near 1, Vzz's sign and axis say little."]}, "run_times": {"this_property": ["r²SCAN single point with electric field gradients (24 atoms, 196 k-points): 14 s on 4 vCPUs (AMD EPYC).", "r²SCAN single point (24 atoms, 196 k-points): 22 s on 4 vCPUs (AMD EPYC).", "Together these used 2.4 vCPU-minutes."]}}